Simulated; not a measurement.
{"formula": "TaSe4", "space_group": "P4/mcc", "property": "optical response and colour of a metal", "method": {"name": "r²SCAN", "program": "dft", "known_error": "In our tests on 21 metals, its reflectance near 633 nm missed the measured one by 4 percentage points in the median, but by 19 to 28 in copper, TiN and AuAl₂, and in an earlier test by 38 in VN."}, "notes": ["The spectrum is that of independent particles, without local fields or spin–orbit coupling. The free electrons' damping isn't calculated, but taken as 0.1 eV. The transitions between bands are smeared by 0.1 eV, and their lifetimes, which would smooth peaks and dips, are left out.", "A reflectance is a flat surface's at normal incidence, and the colour is that of its mirror reflection in daylight. They and ε are means over polarisations. The film is free-standing and has that mean ε, and the sunlight is AM1.5G. The sphere is far smaller than the wavelength, and a value for a range is a mean over photon energy.", "The lowest plasmon is taken as the first energy at which ε₁ rises through zero with an ε₂ under 2, or under 5 if that zero is sharp. The strongest peak of energy loss can lie far higher."], "values": {"unscreened_plasma_energy_of_free_electrons_eV": 2.87, "least_unscreened_plasma_energy_over_polarisations_eV": 2.25, "polarisation_of_plasmon_and_onset": "along c", "lowest_plasmon_eV": 1.25, "interband_onset_eV": null, "width_of_clear_window_above_plasmon_eV": 0.0, "reflectance_percent": {"450 nm": 38, "550 nm": 35, "633 nm": 36, "650 nm": 36}, "permittivity_at_633_nm": {"ε1": 12, "ε2": 11}, "interband_ε2": {"0.5 eV": 18, "0.75 eV": 4.6, "1 eV": 2.2, "1.25 eV": 2.2, "1.5 eV": 11, "2 eV": 11, "3 eV": 12, "5 eV": 9.7}, "colour_CIELAB": {"L*": 67, "a*": 2, "b*": -3, "C*": 3}, "sunlight_absorbed_by_an_opaque_piece_percent": 60, "daylight_through_a_10_nm_film_percent": 36, "width_of_hyperbolic_range_eV": 0.32, "absorption_of_a_small_sphere_in_water_um2_per_um3": {"400 to 700 nm": 8.6, "700 to 1350 nm": 7.2}, "mean_interband_ε2_from_800_to_2500_nm": 5.6}, "structure": {"cell": {"a": 5.968, "c": 6.433}, "sites": [["Ta", "2a", 0, 0, 0.25], ["Se", "8m", 0.1338, 0.3333, 0]], "relaxed_in": "r²SCAN", "starting_structure": "a calculated one, made by putting other elements into a structure from the Materials Project or the Crystallography Open Database and relaxing it with the learned potential PET-OMat"}, "ground_state": {"method": "r²SCAN", "program": "dft", "energy_above_hull_meV_per_atom": 46, "magnetic_order": "none"}, "notes_on_the_results": {"notes": ["The free electrons' plasma energy is 2.87 eV (2.2 across c and 3.8 along c). The plasmon is given for light polarised along c, where the crystal conducts best. With the transitions between bands, the lowest plasmon lies at 1.25 eV, where that polarisation's ε₁ rises through zero and ε₂, with the free electrons' part, is 1.8. By axis, the lowest plasmons are: none under 8 eV (a zero at 0.70 eV is too damped) across c and 1.25 eV along c.", "Up to 8 eV, the mean ε₂ of the transitions between bands has a local peak of 13 at 3.2 eV. For light polarised along c, the ε₂ of the transitions between bands is already over 1 at 0.3 eV, the lowest energy that is looked at, so no onset is given. But it falls under 1 higher up. Counting only energies below 5 eV, it stays there longest from 0.91 eV, and that stretch ends at 1.22 eV. It is over 1 at the plasmon, so no clear window, in which it would stay under 1, opens there.", "At 633 nm, by axis, ε is 15 + 15i across c and 5.2 + 3.7i along c. Depending on the polarisation, it reflects 44% across c and 21% along c, a contrast of 23 points.", "Between 0.5 and 5 eV, a small sphere of it in water absorbs with its most prominent peak at 1.10 eV, where its cross-section for each volume is 20 μm² per μm³ and ε is −3.4 + 2.0i for the polarisation that absorbs most. By 5 eV that cross-section has risen further, to 45. The sphere's plasmon needs ε₁ near −3.5 and a small ε₂.", "From 0.84 eV to 1.16 eV the crystal is hyperbolic: ε₁ is negative for one polarisation and positive for another, and in both larger in size than ε₂. The loss matters least at 0.98 eV, where ε is 10 + 3.6i across c and −7.1 + 2.5i along c. Its lower end is set by the positive ε₁, and just beyond it ε is 5.4 + 5.5i across c. Its upper end is set by the negative ε₁, and just beyond it ε is −1.7 + 1.9i along c."]}, "run_times": {"this_property": ["r²SCAN single point with independent-particle optics (10 atoms, 250 k-points, 75 empty bands): 12 min on 4 vCPUs (AMD EPYC)."]}}